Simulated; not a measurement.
{"formula": "Mo3Mn", "space_group": "Pm-3n", "property": "magnetic moments under pressure", "method": {"name": "r²SCAN, from cells of slightly less and more volume with the shape and atoms relaxed, at 0 K", "program": "dft", "known_error": "In our tests of r²SCAN on three strongly magnetic metals, the net moment's fall with pressure was within 12% of the measured one in two of them, but three times too small in YFe₂, and in 29 crystals whose d ln m/d ln V was 1 or more, another meta-GGA found no magnetic order in half, and typically differed by a factor of two in the rest."}, "notes": ["The remaining notes are on the crystal's structure and ground state.", "r²SCAN can give a metal moments that are too large, or that the real one lacks, and can choose the wrong order."], "values": {"log_moment_slope_with_log_volume": 1.35, "hydrostatic_bulk_modulus_GPa": 224}, "structure": {"cell": {"a": 4.932}, "sites": [["Mo", "6c", 0.25, 0, 0.5], ["Mn", "2a", 0, 0, 0]], "relaxed_in": "r²SCAN", "starting_structure": "a calculated one from the Alexandria database"}, "ground_state": {"method": "r²SCAN", "program": "dft", "energy_above_hull_meV_per_atom": 64, "magnetic_order": "antiferromagnetic"}, "notes_on_the_results": {"notes": ["With 2% less and more volume (steps of 0.02 in ln V), and the shape and atoms relaxed, in the same magnetic order, the pressure changes by +4.68 and −4.28 GPa, which is a bulk modulus of 224 GPa.", "The integral of the spin density's size, which is 0.93 μB per atom, changes by −2.77% when squeezed and by +2.64% when stretched, so d ln m/d ln V is 1.35."]}, "run_times": {"this_property": ["r²SCAN relaxation in a fixed cell, 3 runs (16 atoms, 7×7×7 k-mesh, spin-polarised, 1 step): 9 to 33 s each on 16 vCPUs, summing to 63 s."]}}